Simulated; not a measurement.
{"material": "amorphous SiO₂/largely crystalline HfO₂ with an oxide layer of 75% Ti and 25% Be", "family": "dipole layers between amorphous silica and largely crystalline hafnia", "design": {"dopant": "Ti", "codopant": "Be", "share": 25}, "added_cations_1e14_per_cm2": {"Be": 1.81, "Ti": 5.44}, "method": "Learned potentials made this structure. NEP89 quenched the two films, and PET-MAD relaxed them, and then, with every mass set to 25 u, melted the middle of the stack at 5000 K, held it at 3200 K for 4.5 ps, cooled it to 1400 K in 9 ps and then to 100 K, and relaxed it. r²SCAN at 500 eV (PAW, Γ point, dipole correction) then relaxed it for up to 12 steps, towards 0.12 eV/Å. Atoms tagged 0 stayed where the potentials put them, and those tagged 2 moved as one body. The undoped stacks' and crystalline oxides' values were calculated beforehand in the DFT code, with the same PAW files. A threshold shift is the vacuum step of a blank, which is the same stack with a layer of HfO₂, less this stack's.", "check_against_measurements": "This method missed its check: for six elements, differences between mean shifts were 0.32 V off, where 0.25 was allowed and predicting no change gives 0.44. That supports a large change's direction, and not its size. The other quantities are unchecked. No measured shift was compared for Be. Measured with Ti alone, in other stacks: about +0.25 V for 1 nm of its oxide (Maeng et al., Applied Physics Letters 96, 082905, 2010).", "limits": "There is no silicon channel, gate metal or fixed charge, and the layer was put at the interface by hand. The potentials have no explicit long-range electrostatics. PET-MAD's energies favour large dipoles more than r²SCAN's do, so it probably exaggerates differences between layers. The slab's free faces can set its gap. The melt's height is fixed by an assumed volume for each oxide, which the added thickness mostly repeats.", "note": "This is one small glass. Its step scatters from glass to glass by 0.6 to 1.2 V, depending on the layer, so only the mean of many is a prediction. A state's shares are as the DFT code divides it among the atoms, and another division would give other shares.", "zero_of_the_shifts": "The blank only adds HfO₂ to HfO₂, which should shift nothing, yet its vacuum step lies 0.26 ± 0.05 V from that of the stack with no layer, for an unknown cause. So the zero of these shifts is unsure by about that much, and those from the blank were mostly more negative than the measured ones. This layer's mean shift is negative from the blank and positive from the stack with no layer, so the calculation doesn't show which way it moves a threshold.", "threshold_shift_of_all_cells_V": {"mean": -0.066, "standard_error": 0.066, "cells": 126, "mean_from_the_stack_with_no_layer": 0.199}, "r2SCAN": {"vacuum_step_hafnia_less_silica_eV": -1.493, "slab_gap_eV": 3.12, "highest_filled_state_shares": {"Si": 0.0, "O": 0.95, "Hf": 0.05, "Ti": 0.0, "Be": 0.0}, "lowest_empty_state_shares": {"Si": 0.01, "O": 0.2, "Hf": 0.01, "Ti": 0.78, "Be": 0.0}, "threshold_shift_V": -0.44, "largest_force_left_eV_per_angstrom": 0.11, "dopants": {"Be": {"effective_coordination_number": 2.91, "oxygen_bond_angstrom": 1.533, "share_of_its_oxygens_on_Si": 0.67, "share_of_its_oxygens_on_Hf": 0.33}, "Ti": {"effective_coordination_number": 4.15, "oxygen_bond_angstrom": 1.866, "share_of_its_oxygens_on_Si": 0.56, "share_of_its_oxygens_on_Hf": 0.4}}, "Si_O_Si_bridges": 37, "oxygens_on_one_Si": 22, "O_O_bonds": 0}, "structure_from_the_learned_potentials": {"cell_angstrom": [10.5, 10.5, 29.0], "elements": "Si O O O O Si Si O O O Si O Si O O Si Si O Si Si O O O O O O O Si O O Si O O O O O O O Si O Si Si O O Si O Si O O O O Si O O O O Si O O O Si O O Si O O Si O O Si Si Si O Hf Hf O O O O O O O O Hf O Hf O O O O O Hf O Hf O Hf O O O O O Hf Hf O O Hf Hf O O O O O Hf Hf O O O O Hf Hf O O O O Hf Hf O O O O Hf Hf O O Hf Hf O Hf Hf O O O Hf O O O Ti O O Be O Ti O O Ti O O O O O Ti Be O O Ti Ti", "tags": "0000010110110111001010101011001011000011011001010110110111100001101001002212221211111122212121211221211122121112221111221221121112222221122122111111111111111111111111", "positions_angstrom": [[2.89, 8.423, 6.02], [7.888, 6.806, 6.368], [8.286, 2.009, 7.347], [9.665, 8.575, 5.872], [4.387, 8.602, 5.445], [2.001, 1.85, 14.67], [6.776, 9.222, 8.902], [4.514, 4.003, 9.776], [1.286, 3.268, 14.868], [8.072, 8.752, 8.038], [3.536, 4.752, 16.588], [9.046, 4.514, 10.801], [1.938, 3.24, 7.087], [7.655, 0.019, 9.568], [3.462, 9.366, 14.701], [8.868, 5.969, 10.163], [1.843, 8.073, 8.561], [3.144, 2.26, 6.608], [0.347, 8.444, 10.957], [1.388, 6.0, 6.562], [5.694, 1.976, 10.844], [4.971, 0.527, 5.855], [3.56, 7.422, 18.651], [1.742, 9.541, 5.663], [10.22, 5.877, 14.707], [8.966, 5.626, 8.557], [9.957, 7.11, 10.618], [7.221, 6.466, 15.852], [0.643, 9.047, 8.02], [0.4, 2.81, 6.783], [9.192, 0.553, 9.945], [2.182, 4.626, 6.324], [4.821, 6.264, 11.161], [3.374, 2.174, 13.773], [7.006, 9.18, 5.61], [5.868, 2.868, 6.299], [1.496, 6.551, 8.094], [10.315, 5.756, 6.264], [4.138, 4.813, 11.124], [6.018, 8.415, 10.052], [8.16, 8.385, 6.444], [6.673, 1.062, 15.629], [4.52, 3.872, 12.427], [10.125, 0.452, 6.392], [8.85, 5.644, 6.933], [2.93, 2.09, 10.82], [0.329, 9.528, 6.482], [1.776, 8.276, 10.143], [4.987, 1.571, 8.359], [8.901, 1.769, 10.979], [2.515, 4.783, 10.984], [9.874, 1.693, 7.364], [10.006, 9.791, 10.587], [6.979, 2.269, 14.583], [2.157, 7.042, 5.585], [7.447, 6.476, 10.794], [6.102, 7.277, 11.209], [0.62, 3.061, 11.078], [0.884, 8.591, 12.48], [5.635, 9.435, 7.775], [4.702, 1.822, 6.766], [6.578, 3.609, 8.661], [3.113, 8.473, 7.637], [9.567, 3.161, 11.502], [1.65, 8.548, 19.86], [1.97, 3.516, 8.672], [1.984, 3.371, 10.304], [10.328, 1.296, 8.849], [8.047, 4.34, 6.469], [5.463, 2.731, 9.431], [7.188, 3.207, 7.191], [5.518, 9.542, 6.162], [3.521, 2.039, 21.727], [0.021, 0.569, 23.121], [0.36, 4.622, 15.987], [7.017, 2.039, 21.732], [5.266, 4.526, 23.497], [5.272, 6.967, 23.548], [5.264, 8.829, 19.934], [5.273, 9.776, 23.494], [2.195, 5.699, 16.554], [8.809, 8.688, 19.935], [10.412, 8.601, 17.962], [3.395, 9.627, 19.35], [3.571, 0.93, 18.28], [0.072, 4.703, 19.419], [0.018, 4.567, 21.54], [0.015, 7.29, 21.735], [0.026, 9.818, 21.536], [1.696, 0.534, 19.708], [1.774, 9.773, 23.491], [5.472, 7.459, 17.875], [3.518, 4.567, 21.542], [3.836, 5.366, 19.561], [0.019, 2.041, 21.734], [7.142, 4.704, 19.345], [4.813, 9.384, 17.459], [3.519, 7.288, 21.738], [8.767, 4.526, 23.496], [5.983, 8.026, 12.652], [7.023, 7.286, 21.729], [1.756, 2.017, 18.306], [8.818, 7.39, 18.207], [0.267, 3.484, 17.813], [1.773, 1.715, 23.544], [3.522, 0.569, 23.119], [5.17, 2.313, 18.19], [8.765, 6.971, 23.555], [10.418, 6.055, 17.656], [10.486, 1.038, 17.862], [8.793, 5.927, 19.626], [3.525, 9.813, 21.537], [7.019, 5.82, 23.124], [8.767, 3.156, 22.023], [4.629, 5.468, 17.537], [0.52, 8.409, 15.162], [5.674, 6.205, 19.659], [4.64, 0.043, 12.527], [7.018, 0.571, 23.123], [8.769, 8.406, 22.02], [7.846, 0.968, 16.767], [1.767, 4.523, 23.496], [8.773, 9.779, 23.488], [5.831, 0.991, 19.412], [1.586, 7.361, 18.002], [1.768, 8.404, 22.02], [7.265, 5.979, 17.496], [8.859, 3.378, 19.746], [1.802, 5.852, 19.439], [5.267, 1.719, 23.55], [5.268, 3.158, 22.022], [5.272, 8.404, 22.021], [1.763, 6.965, 23.55], [7.02, 9.816, 21.539], [0.014, 5.819, 23.126], [7.01, 9.95, 19.494], [1.639, 3.273, 19.922], [1.77, 3.157, 22.02], [3.516, 5.818, 23.127], [8.636, 0.735, 19.358], [8.767, 1.719, 23.549], [7.02, 4.564, 21.541], [10.452, 10.058, 19.389], [5.162, 3.682, 19.796], [7.284, 5.277, 14.77], [7.184, 8.579, 18.029], [3.59, 10.288, 16.5], [2.37, 1.318, 16.162], [3.29, 3.489, 17.675], [3.989, 3.636, 13.891], [5.851, 7.318, 15.836], [8.156, 3.665, 14.513], [2.338, 9.292, 17.366], [4.074, 4.372, 15.161], [1.509, 9.282, 14.039], [1.239, 0.6, 13.948], [5.229, 1.358, 16.337], [6.389, 10.186, 14.758], [9.22, 3.323, 13.066], [8.563, 7.417, 15.938], [8.841, 2.032, 17.988], [9.909, 7.284, 15.154], [7.042, 3.163, 17.984], [9.098, 3.46, 15.992], [5.197, 9.331, 13.719], [4.264, 1.784, 11.983]]}, "structure_after_r2SCAN": {"cell_angstrom": [10.5, 10.5, 29.0], "elements": "Si O O O O Si Si O O O Si O Si O O Si Si O Si Si O O O O O O O Si O O Si O O O O O O O Si O Si Si O O Si O Si O O O O Si O O O O Si O O O Si O O Si O O Si O O Si Si Si O Hf Hf O O O O O O O O Hf O Hf O O O O O Hf O Hf O Hf O O O O O Hf Hf O O Hf Hf O O O O O Hf Hf O O O O Hf Hf O O O O Hf Hf O O O O Hf Hf O O Hf Hf O Hf Hf O O O Hf O O O Ti O O Be O Ti O O Ti O O O O O Ti Be O O Ti Ti", "tags": "0000010110110111001010101011001011000011011001010110110111100001101001002212221211111122212121211221211122121112221111221221121112222221122122111111111111111111111111", "positions_angstrom": [[2.89, 8.423, 6.02], [7.888, 6.806, 6.368], [8.286, 2.009, 7.347], [9.665, 8.575, 5.872], [4.387, 8.602, 5.445], [1.978, 1.792, 14.508], [6.776, 9.222, 8.902], [4.494, 3.99, 9.718], [1.256, 3.208, 14.668], [8.072, 8.752, 8.038], [3.51, 4.684, 16.424], [9.124, 4.491, 10.771], [1.938, 3.24, 7.087], [7.646, 0.011, 9.568], [3.447, 9.313, 14.562], [8.88, 5.941, 10.155], [1.843, 8.073, 8.561], [3.144, 2.26, 6.608], [0.334, 8.427, 10.925], [1.388, 6.0, 6.562], [5.739, 1.977, 10.816], [4.971, 0.527, 5.855], [3.527, 7.371, 18.455], [1.742, 9.541, 5.663], [10.251, 5.878, 14.5], [8.966, 5.626, 8.557], [9.936, 7.11, 10.587], [7.181, 6.44, 15.642], [0.643, 9.047, 8.02], [0.4, 2.81, 6.783], [9.188, 0.541, 9.933], [2.182, 4.626, 6.324], [4.806, 6.224, 11.116], [3.385, 2.097, 13.663], [7.006, 9.18, 5.61], [5.868, 2.868, 6.299], [1.496, 6.551, 8.094], [10.315, 5.756, 6.264], [4.138, 4.765, 11.09], [6.041, 8.356, 10.02], [8.16, 8.385, 6.444], [6.642, 1.038, 15.438], [4.562, 3.801, 12.35], [10.125, 0.452, 6.392], [8.85, 5.644, 6.933], [2.963, 2.026, 10.746], [0.329, 9.528, 6.482], [1.779, 8.277, 10.14], [4.987, 1.571, 8.359], [8.878, 1.761, 10.949], [2.515, 4.715, 10.996], [9.874, 1.693, 7.364], [10.006, 9.784, 10.58], [6.893, 2.245, 14.383], [2.157, 7.042, 5.585], [7.443, 6.39, 10.785], [6.105, 7.209, 11.163], [0.648, 2.959, 11.063], [0.856, 8.508, 12.452], [5.635, 9.435, 7.775], [4.702, 1.822, 6.766], [6.578, 3.609, 8.661], [3.113, 8.473, 7.637], [9.598, 3.124, 11.461], [1.62, 8.477, 19.659], [1.97, 3.516, 8.672], [1.998, 3.315, 10.29], [10.328, 1.296, 8.849], [8.047, 4.34, 6.469], [5.464, 2.729, 9.416], [7.188, 3.207, 7.191], [5.518, 9.542, 6.162], [3.496, 1.956, 21.52], [-0.004, 0.485, 22.914], [0.317, 4.579, 15.766], [6.992, 1.955, 21.525], [5.241, 4.443, 23.29], [5.247, 6.884, 23.341], [5.242, 8.749, 19.733], [5.248, 9.692, 23.287], [2.17, 5.625, 16.367], [8.78, 8.613, 19.731], [10.388, 8.528, 17.775], [3.368, 9.552, 19.158], [3.553, 0.867, 18.102], [0.058, 4.63, 19.202], [-0.007, 4.483, 21.333], [-0.01, 7.207, 21.528], [0.001, 9.734, 21.329], [1.674, 0.454, 19.502], [1.748, 9.69, 23.284], [5.438, 7.395, 17.688], [3.493, 4.484, 21.335], [3.806, 5.325, 19.393], [-0.006, 1.958, 21.527], [7.106, 4.647, 19.143], [4.806, 9.339, 17.292], [3.494, 7.204, 21.531], [8.742, 4.443, 23.289], [6.001, 7.951, 12.604], [6.998, 7.203, 21.522], [1.723, 1.943, 18.107], [8.794, 7.319, 18.006], [0.265, 3.418, 17.594], [1.748, 1.631, 23.337], [3.497, 0.485, 22.912], [5.139, 2.259, 18.012], [8.74, 6.887, 23.348], [10.386, 5.985, 17.449], [10.446, 0.971, 17.684], [8.763, 5.843, 19.415], [3.5, 9.729, 21.33], [6.994, 5.737, 22.917], [8.742, 3.073, 21.816], [4.597, 5.405, 17.376], [0.53, 8.36, 15.104], [5.654, 6.147, 19.474], [4.623, -0.061, 12.378], [6.993, 0.487, 22.916], [8.744, 8.323, 21.813], [7.828, 0.953, 16.556], [1.742, 4.439, 23.289], [8.748, 9.696, 23.281], [5.816, 0.924, 19.208], [1.566, 7.3, 17.781], [1.743, 8.32, 21.813], [7.222, 5.921, 17.276], [8.839, 3.29, 19.527], [1.773, 5.79, 19.228], [5.242, 1.636, 23.343], [5.243, 3.075, 21.815], [5.247, 8.321, 21.814], [1.738, 6.882, 23.343], [6.995, 9.733, 21.332], [-0.011, 5.735, 22.919], [6.972, 9.87, 19.297], [1.611, 3.203, 19.72], [1.745, 3.073, 21.813], [3.491, 5.735, 22.92], [8.598, 0.657, 19.169], [8.742, 1.636, 23.342], [6.995, 4.481, 21.334], [10.432, 9.978, 19.192], [5.122, 3.62, 19.604], [7.238, 5.279, 14.533], [7.159, 8.502, 17.834], [3.588, 10.249, 16.351], [2.324, 1.261, 16.003], [3.259, 3.416, 17.486], [4.015, 3.544, 13.782], [5.809, 7.29, 15.645], [8.077, 3.642, 14.35], [2.323, 9.243, 17.185], [4.088, 4.326, 15.011], [1.504, 9.237, 13.967], [1.211, 0.546, 13.789], [5.202, 1.312, 16.154], [6.391, 10.15, 14.584], [9.268, 3.283, 13.023], [8.534, 7.374, 15.735], [8.807, 1.961, 17.836], [9.903, 7.256, 14.988], [6.997, 3.108, 17.797], [9.022, 3.499, 15.824], [5.182, 9.261, 13.605], [4.292, 1.698, 11.902]]}, "run_times": ["melt and quench of 2 cells with the learned potential PET-MAD, 64 runs (166 atoms): 2,324 to 5,666 s each on 4 vCPUs (AMD EPYC, Intel Xeon).", "r²SCAN relaxation, 128 runs (166 atoms): 115 to 806 s each on 16 vCPUs (AMD EPYC, Intel Xeon).", "HSE06 single point, 4 runs (166 atoms): 637 to 804 s each on 16 vCPUs (AMD EPYC, Intel Xeon)."]}